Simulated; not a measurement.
{"formula": "YTa3N6", "space_group": "P2_1/m", "property": "point defect", "of": {"defect": "Y vacancy"}, "method": {"name": "HSE06 supercell at one k-point, with the atoms held where r²SCAN left them after a search in PBEsol, and corrected for its size", "program": "VASP 6.6.1, with our DFT code for the band gap and the permittivities, and pydefect 0.10.1 for the correction"}, "notes": ["Charges from +3 to −3 were calculated, in a supercell of 80 atoms whose images lie 10.3 Å apart. There, at one mean-value k-point, away from Γ, VASP relaxed 49 defect structures with PBEsol, and then, with r²SCAN, the best at each charge that the defect held. A relaxation stops, often at its first step in the second functional, once it is predicted to gain under 4 meV more in the first or 8 meV in the second, and that gain is counted. One that runs out of steps may have up to 50 meV left. The size correction (after Kumagai and Oba) uses a static permittivity taken as 55 to over 200 by axis. In our DFT code's perturbation theory with r²SCAN a polar vibration is too near zero in frequency to fix the permittivity, and that vibration is taken as real and very soft.", "At a charge of −1 or above, the vacancy's holes can bond the anions around it in many ways. So further starting structures brought those anions together, or moved one towards the empty site. The most promising new structures, if any, were also relaxed in r²SCAN, and count where it finds them clearly lower. A still lower one isn't ruled out.", "Only the nearest neighbours are listed, so longer bonds may be left out."], "caution": "Some of these results are doubtful; see the notes after them.", "structure": {"cell": {"a": 8.531, "b": 3.151, "c": 8.862, "beta": 107.64}, "sites": [["Y", "2e", 0.0761, 0.25, 0.1959], ["Ta", "2e", 0.1641, 0.25, 0.5853], ["Ta", "2e", 0.4849, 0.25, 0.3273], ["Ta", "2e", 0.6807, 0.25, 0.0098], ["N", "2e", 0.1389, 0.25, 0.9496], ["N", "2e", 0.3866, 0.25, 0.5332], ["N", "2e", 0.4719, 0.25, 0.0956], ["N", "2e", 0.6928, 0.25, 0.767], ["N", "2e", 0.7542, 0.25, 0.2732], ["N", "2e", 0.9259, 0.25, 0.5918]], "relaxed_in": "r²SCAN", "starting_structure": "a calculated one from the Alexandria database"}, "values": {"host_band_gap_eV": 1.29}, "ground_state": {"method": "r²SCAN", "program": "our DFT code", "energy_above_hull_meV_per_atom": 58, "magnetic_order": "none"}, "notes_on_the_results": {"notes": ["VASP then ran HSE06 on six of the defect's structures and on the perfect cell, with the atoms held. Those are the states that were stable in r²SCAN or might become so, and the hybrid hasn't tested any other charge. The valence-band top is the perfect cell's highest level, moved by r²SCAN's step from its k-point to the true top, and the gap of 1.3 eV is HSE06's by our DFT code. These values leave out spin–orbit coupling, which narrows the ground state's gap by 0.02 eV.", "As the Fermi level rises through the gap, the defect's charge seems to go from +3 to −3. (+3/−3) isn't settled: at a charge of −2, its hole might trap itself in so polar a crystal, and no distortion that would trap it was calculated. Whatever that state's energy, the charges −1 and −3 cross 0.42 eV above the valence-band top and 0.87 eV below the conduction-band bottom. The charge of +3 may not be stable at all, since the state at a charge of −2 may lie lower.", "Counting from the valence-band top, the study from r²SCAN's energies, in the same gap, has (+3/−3) unsettled at 0.71 eV.", "At a charge of −3, its 7 nearest N (at first 2.40 to 2.47 Å away) move about 0.1 Å outwards. At a charge of +3, one N atom nearby moves 1.9 Å, and then has 2 N at 1.32 Å.", "At a charge of +2, HSE06 leaves a force of 1.2 eV/Å, net of any in the perfect cell, on an atom of a localised state that misses being stable by 0.42 eV, so that state might gain up to some tenths of an eV by relaxing.", "These further numbers aren't settled. By HSE06's own states, at +3, +2, +1, 0, −1 and −3, (+3/−3) lies 0.49 eV below the conduction-band bottom.", "The remaining notes are on the crystal's structure and ground state.", "At its size, the gap in r²SCAN is typically 20 to 40% too narrow, by our tests, and can be under half the real one."], "on_the_method": {"known_error": "This sort of defect wasn't checked systematically, but donors' levels deeper than 0.1 eV were 0.3 eV from measured ones on average, and anion vacancies' 0.5 eV."}}, "run_times": {"this_property": ["Our DFT code, HSE06 single point with band energies (20 atoms, 70 k-points, bands at 1 k-point): 2.0 min on 16 vCPUs (AMD EPYC).", "Our DFT code, HSE06 single point (20 atoms, 70 k-points): 1.9 min on 16 vCPUs (AMD EPYC).", "Our DFT code, r²SCAN single point with band energies (20 atoms, 108 k-points, bands at 4 k-points): 17 s on 4 vCPUs (AMD EPYC).", "Our DFT code, r²SCAN DFPT Γ-point phonons, permittivity and Born charges with their ground state (20 atoms, 90 k-points, further k-points of its own for the field's response): 2.9 min on 16 vCPUs (AMD EPYC).", "Our DFT code, r²SCAN DFPT Γ-point phonons with their ground state (20 atoms, 384 k-points): 2.7 min on 16 vCPUs (AMD EPYC).", "pydefect, finite-size charge corrections, 59 runs: 2 to 3 s each on 4 vCPUs, summing to 2.1 min.", "Its runs, timed or not, include those on the perfect crystal, and the semilocal search for the defect's structures."]}}